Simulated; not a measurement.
{"formula": "SrAlPuO6", "space_group": "P-31c", "property": "magnetic ground state among collinear orders", "method": {"name": "r²SCAN+U (U = 1 eV on Pu)", "program": "dft", "known_error": "Our tests don't give its error for the magnetic order of a compound of Np or Pu, and it can choose the wrong order, or give one to a crystal that really has none."}, "notes": ["The moments are spins alone, and a site's is that within a sphere whose radius is about 0.4 of its atom's shortest bond.", "The values with spin–orbit coupling rest on a further run, with no atom moved and the spins started along c. All the others leave it out. A small change in an actinide's spin doesn't show that the coupling matters little.", "The moments on plutonium are the spins alone, without the orbital moment, which opposes the spin and is usually as large or larger. The real moments on plutonium, and their order, may be quite different, or they may vanish.", "With spin–orbit coupling a gap in r²SCAN+U is usually too narrow, so it needn't be nearer the real one than the gap without."], "caution": "Some of these results are doubtful; see the notes after them.", "values": {"magnetic_order": "ferromagnetic", "kind_of_order_is_decided_in_this_method": false, "net_moment_μB_per_formula_unit": 1.0, "magnetisation_T": 0.092, "site_moments_μB": {"Pu": 1.28, "O": -0.08}, "with_spin_orbit": {"sizes_of_spin_moments_μB": {"Pu": 1.15}, "net_spin_moment_μB_per_formula_unit": 0.97}, "without_it_on_the_same_k_points": {"sizes_of_spin_moments_μB": {"Pu": 1.28}, "net_spin_moment_μB_per_formula_unit": 1.0}}, "structure": {"cell": {"a": 5.187, "c": 10.821}, "sites": [["Sr", "2b", 0, 0, 0], ["Al", "2c", "1/3", "2/3", 0.25], ["Pu", "2d", "2/3", "1/3", 0.25], ["O", "12i", 0.0121, 0.3764, 0.1509]], "relaxed_in": "r²SCAN+U (U = 1 eV on Pu)", "starting_structure": "a calculated one from the Alexandria database"}, "ground_state": {"method": "r²SCAN+U", "program": "dft", "energy_above_hull_meV_per_atom": 128}, "notes_on_the_results": {"notes": ["The lowest orders that were compared lie within 1 meV per magnetic atom of each other, so in this method the crystal would order only below about 10 K, if at all, unless other pairs of spins couple more strongly.", "The magnetic order is undecided, since the lowest states are too close to rank with confidence. One of them has opposed spins and no net moment, and the values are for another.", "This is the lowest state found from seven collinear starts. The gap depends on the order: in r²SCAN+U and on the same k-points, another state, with opposed spins and no net moment, has a gap that is 0.06 eV wider.", "The electrons with a U may settle in several states, and this is the lowest that a search found in this cell."]}}